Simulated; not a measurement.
{"subject": "Diffusion of one Co adatom on two layers of pseudomorphic Ru on Rh(111)", "series": ["Adatoms on two layers of pseudomorphic Ru on Rh(111), in which the adatom changes", "Co adatoms on Rh(111), with a pseudomorphic cap beneath them, in which the cap changes"], "substrate": "The cell has Rh₄₈Ru₃₂ and one adatom, in 10.69 × 10.69 Å at 60°, and is 24.1 Å high. It was cut from the fcc crystal (a = 3.780 Å in PBEsol), with close-packed rows along x, and its lowest 32 atoms are held. The added element's arrangement is a chosen model, begun on the sites that continue the metal's own stacking, and wasn't compared with others, such as mixed, clustered or misfitted ones. The clean slab was relaxed in each semilocal method, also from one random shake, which found nothing lower by over 0.02 eV. No other reconstruction was tried, whatever the real face does.", "method": {"PBEsol": "Plane-wave PAW in the DFT code, with a cutoff of 420 eV (the middle of a smooth one), 3 × 3 k-points centred on Γ, Gaussian smearing of 0.15 eV extrapolated to zero, and a dipole correction. Spin is collinear, with a free moment. Each site and saddle is converged to 0.03 eV/Å on DFT's own forces, and each saddle's DFT curvature along its path is negative or nearly zero, unless a doubt says otherwise. Forces had an SCF tolerance of 1e-6 eV an atom, which is looser than the default. Each energy had the default, and the program's search for lower electronic states. In a magnetic slab that search keeps the order of the slab's moments.", "r²SCAN+rVV10": "Converged in the same way at its own lattice constant (+0.2%), with a cutoff of 510 eV. Its points began at PBEsol's, and it had no search of its own for other sites or paths.", "RPBE": "Converged in the same way at its own lattice constant (+1.9%), with a cutoff of 420 eV. Its points began at PBEsol's, and it had no search of its own for other sites or paths.", "search": "The learned potential PET-OMat-S v1.0.0, corrected to this case's 13 PBEsol points, proposed the structures. From 6 unlike places it found 2 sites and traced 2 paths between sites, and 4 exchanges with one surface atom, of which DFT followed the lowest if it came within about 0.6 eV of the hops. Every energy here is DFT's, but which sites a saddle joins, and the stability of each point in other directions, rest on that corrected potential. An exchange that DFT didn't follow can still end far below the adatom's lowest site.", "left_out": "The energies have no zero-point or thermal part, and no spin–orbit coupling. The cell is neutral, and the surface has no defects but those named."}, "known_errors": ["No measurement on a strained, capped, alloyed or partly covered metal was compared. Against 87 measured barriers on flat faces, mostly of metals, r²SCAN+rVV10's median error is 26% (0.08 eV), more often too high than too low, which misses our mark of 20%. Between cases that share an adatom or a substrate and differ by over 0.1 eV, it has the right order in 169 of 186 pairs, with a mean error of 47% of the mean difference. The measurements have errors too, and those of different laboratories sometimes differ severalfold. On the 67 that all three have, the median errors are 25% in r²SCAN+rVV10, 26% in PBEsol and 19% in RPBE.", "Against 26 measured adsorption energies of metal atoms, nearly all on metals, r²SCAN+rVV10's median error is 26% (0.53 eV; always guessing the measured median gives 15%), and it binds too strongly in 21. That misses our mark of 10%.", "A harder search from other starts, begun on another potential, was made for 24 random cases of this sort. It changed none of 31 barriers by over 0.03 eV, and 2 more had a value in only one of the searches. Rearranged structures are only met by chance, and it met one over 0.1 eV below the usual search's lowest in 1 of those cases. In one its lowest site was 1.6 eV (20%) higher.", "In 15 random cases on flat metals, two more layers with a finer k-mesh and more vacuum changed barriers by a mean of 0.01 eV (2% of their mean size) and at most 0.03 eV, and adsorption energies by a mean of 0.04 eV (1% or less of their mean size) and at most 0.14 eV. In 1 case the larger cell gave no barrier. In one more the two cells' lowest sites were unlike structures, 2.8 eV apart.", "In 11 random cases on flat metals, a wider cell changed barriers by a mean of 0.01 eV (3% of their mean size) and at most 0.07 eV, and adsorption energies by a mean of 0.04 eV (1% of their mean size) and at most 0.11 eV. In one more the two cells' lowest sites were unlike structures, 1.1 eV apart."], "meanings": "An adsorption energy is from the clean slab and the free atom, and is negative where the atom binds. A barrier for hopping is the highest saddle on the lowest route that was found from the adatom's lowest site to a copy of it, less that site's energy. A structure counts as rearranged, and not as a site, if an atom of the slab has left its place, or if the adatom lies over 2 Å below where it would touch the slab from above (by covalent radii).", "doubts": ["Some of these results are doubtful; see the notes after them."], "energies_eV": {"barrier for hopping, in the easiest direction": {"PBEsol": 0.324, "r²SCAN+rVV10": 0.202, "RPBE": 0.255}, "adsorption energy": {"PBEsol": -4.679, "r²SCAN+rVV10": -3.888, "RPBE": -3.439}}, "agreement_between_methods": ["The barrier for hopping spans 0.122 eV among these 3 methods, or 47% of their mean size.", "The adsorption energy spans 1.240 eV among these 3 methods, or 31% of their mean size.", "They agree on the sign of each energy that more than one of them gives."], "rates_per_second": {"about": "At 25, 100, 250 and 400 °C, for crossing one copy of that saddle from the site that its barrier counts from, by transition-state theory with no tunnelling or recrossing. Every method takes PBEsol's prefactors, which treat the adatom alone, on a held slab, as a quantum harmonic oscillator. The prefactors haven't been checked against measurements, and an error of 0.1 eV in a barrier changes a rate 49-fold at 25 °C and 5.6-fold at 400 °C.", "hopping, in the easiest direction": {"prefactor": "3.4e12, 3.4e12, 3.3e12, 3.3e12 (from vibrations of 3.8, 3.8 and 6.6 THz at the site, and 4.2 and 6.7 THz across the saddle)", "PBEsol": "1.1e7, 1.4e8, 2.5e9, 1.3e10", "r²SCAN+rVV10": "1.3e9, 6.3e9, 3.8e10, 1.0e11", "RPBE": "1.6e8, 1.2e9, 1.2e10, 4.1e10", "fastest_over_slowest": "1.2e2, 44, 15, 8.2"}}, "routes_in_PBEsol": {"barrier for hopping, in the easiest direction": "Routes of this height span the whole plane. On the corrected potential one of them has 2 moves, of 1.5 and 1.5 Å, and advances by (-1.3, 2.3) Å."}, "sites_and_saddles_in_PBEsol": {"lowest site": {"place": "an hcp hollow (above an atom of the second layer)", "nearest_neighbours_A": "3 Ru at 2.33", "height_over_the_clean_slab's_outermost_atom_A": 1.69, "most_displaced_atom_of_the_slab": "Ru, by 0.10 Å", "adatom's_Bader_charge_e": 0.1, "adatom's_Hirshfeld_moment_muB": 1.6, "cell's_moment_muB": 1.46, "change_in_the_work_function_eV": -0.32, "atoms_around_the_adatom_A": "Co 0.00 0.00 0.00; Ru 0.00 -1.64 -1.66; Ru 1.42 0.82 -1.66; Ru -1.42 0.82 -1.66; Ru 2.68 -1.55 -1.68; Ru 0.00 3.10 -1.68; Ru -2.68 -1.55 -1.68; Ru 0.00 0.00 -3.74"}, "saddle of the hop": {"energy_over_the_lowest_site_eV": 0.324, "place": "0.3 Å from a bridge", "nearest_neighbours_A": "2 Ru at 2.29, 1 Ru at 2.66", "height_over_the_clean_slab's_outermost_atom_A": 1.78, "most_displaced_atom_of_the_slab": "Ru, by 0.11 Å", "adatom's_Bader_charge_e": 0.13, "adatom's_Hirshfeld_moment_muB": 1.82, "cell's_moment_muB": 1.66, "change_in_the_work_function_eV": -0.36, "adatom's_rough_share_of_the_motion_along_the_path": 0.94, "atoms_around_the_adatom_A": "Co 0.00 0.00 0.00; Ru 0.97 -1.11 -1.75; Ru -0.47 1.39 -1.75; Ru -1.75 -1.01 -1.72; Ru 2.25 1.30 -1.75; Ru -0.41 -3.34 -1.77; Ru -3.10 1.31 -1.77; Ru 0.92 0.53 -3.84; Ru 3.61 -1.01 -1.79; Ru 0.93 3.63 -1.79"}, "other site 1": {"energy_over_the_lowest_site_eV": 0.283, "place": "an fcc hollow (above no atom of the second layer)", "nearest_neighbours_A": "3 Ru at 2.36", "height_over_the_clean_slab's_outermost_atom_A": 1.77, "most_displaced_atom_of_the_slab": "Ru, by 0.09 Å", "adatom's_Bader_charge_e": 0.13, "adatom's_Hirshfeld_moment_muB": 1.8, "cell's_moment_muB": 1.45, "change_in_the_work_function_eV": -0.33, "atoms_around_the_adatom_A": "Co 0.00 0.00 0.00; Ru 0.00 1.62 -1.72; Ru 1.40 -0.81 -1.72; Ru -1.40 -0.81 -1.72; Ru 2.68 1.55 -1.76; Ru -2.68 1.55 -1.76; Ru 0.00 -3.09 -1.76; Ru 0.00 -1.54 -3.82; Ru -1.33 0.77 -3.82; Ru 1.33 0.77 -3.82"}}, "clean_surface": {"work_function_eV": {"PBEsol": 5.03, "r²SCAN+rVV10": 5.01, "RPBE": 4.71}, "top_layer's_d_band_centre_from_the_Fermi_level_eV": {"PBEsol": {"Ru": -1.55}}, "largest_Hirshfeld_moment_of_an_atom_muB": {"PBEsol": 0.0, "r²SCAN+rVV10": 0.52, "RPBE": 0.0}}, "free_atom": {"moment_muB": {"PBEsol": 3.0, "r²SCAN+rVV10": 3.0, "RPBE": 3.0}}, "notes_on_the_results": {"doubts": ["The clean slab is magnetic in r²SCAN+rVV10 (up to 0.52 μB on an atom), but not in PBEsol and RPBE. That magnetism may be an error of the functional, which its values then carry."]}, "run_times": ["r²SCAN+rVV10 relaxation of a bulk metal in the DFT code (1 atoms): 9 s on 8 vCPUs (AMD EPYC).", "r²SCAN+rVV10 relaxation of a clean slab (80 atoms): 1,575 s on 16 vCPUs (AMD EPYC).", "PBEsol relaxation of a bulk metal in the DFT code (1 atoms): 8 s on 8 vCPUs (AMD EPYC).", "PBEsol relaxation of a clean slab, 2 runs (80 atoms): 64 to 502 s each on 16 vCPUs (AMD EPYC).", "search for sites and paths on the learned potential PET-OMat-S v1.0.0 (81 atoms): 165 s on 8 vCPUs (AMD EPYC).", "PBEsol single points that steer the search in the DFT code, 3 runs (81 atoms): 139 to 318 s each on 16 vCPUs (AMD EPYC 9755, Intel Xeon).", "search for sites and paths on the learned potential PET-OMat-S v1.0.0, corrected to the DFT points so far, 2 runs (81 atoms): 126 to 163 s each on 8 vCPUs (AMD EPYC).", "PBEsol points that settle a minimum, and its search for lower states, in the DFT code, 2 runs (81 atoms): 302 to 395 s each on 16 vCPUs (AMD EPYC, Intel Xeon).", "PBEsol points that settle a saddle, and its search for lower states, in the DFT code (81 atoms): 1,513 s on 16 vCPUs (Intel Xeon).", "PBEsol single point of a clean slab, with the search for lower states, in the DFT code (80 atoms): 457 s on 16 vCPUs (AMD EPYC).", "PBEsol states of a free atom in the DFT code (1 atoms): 26 s on 8 vCPUs (AMD EPYC).", "PBEsol single points for the adatom's vibrations in the DFT code, 2 runs (81 atoms): 627 to 713 s each on 16 vCPUs (AMD EPYC 9755, Intel Xeon 6975P-C).", "r²SCAN+rVV10 single point of a clean slab, with the search for lower states, in the DFT code (80 atoms): 1,187 s on 16 vCPUs (AMD EPYC 9755).", "r²SCAN+rVV10 states of a free atom in the DFT code (1 atoms): 152 s on 8 vCPUs (AMD EPYC).", "r²SCAN+rVV10 points that settle a minimum, and its search for lower states, in the DFT code, 2 runs (81 atoms): 1,566 to 2,093 s each on 16 vCPUs (Intel Xeon).", "r²SCAN+rVV10 points that settle a saddle, and its search for lower states, in the DFT code (81 atoms): 3,888 s on 16 vCPUs (AMD EPYC).", "RPBE relaxation of a bulk metal in the DFT code (1 atoms): 8 s on 8 vCPUs (AMD EPYC).", "RPBE relaxation of a clean slab, 2 runs (80 atoms): 124 to 549 s each on 16 vCPUs (AMD EPYC, Intel Xeon).", "RPBE single point of a clean slab, with the search for lower states, in the DFT code (80 atoms): 344 s on 16 vCPUs (AMD EPYC).", "RPBE states of a free atom in the DFT code (1 atoms): 30 s on 8 vCPUs (AMD EPYC).", "RPBE points that settle a minimum, and its search for lower states, in the DFT code, 2 runs (81 atoms): 333 to 393 s each on 16 vCPUs (AMD EPYC, Intel Xeon).", "RPBE points that settle a saddle, and its search for lower states, in the DFT code (81 atoms): 1,543 s on 16 vCPUs (Intel Xeon)."]}